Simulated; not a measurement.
{"property": "core-level binding energies and their shifts (XPS)", "surface": "hydroxylated α-Al₂O₃(0001), with 15.3 bridging OH per nm²", "species": "Hhfac (hexafluoroacetylacetone (enol)), after a reaction on the surface. It is split into C5HF6O2 (with no bond to the surface) and H (bonded to the surface's O). Within the adsorbate 1 O–H bond opened.", "structure_from": "r²SCAN+rVV10 in our DFT code relaxed it, after a search with a learned potential. That search was for the whole adsorbate and met this product on the way, so other products may lie lower, and the barrier to it wasn't calculated. In that functional it lies at -1.24 eV from the clean slab and the free adsorbate.", "series": ["Core levels of the products of the adsorption of the β-diketones on hydroxylated α-Al₂O₃(0001), with 15.3 bridging OH per nm², changing the end groups", "Core levels of the products of the adsorption of Hhfac on hydroxylated crystalline oxides, changing the oxide", "Core levels of the products of the adsorption of Hhfac on the metals, nitrides and oxides that meet in selective deposition, changing the surface", "Core levels of the products of the adsorption of Hhfac on α-Al₂O₃(0001), changing how the surface is ended"], "slab": "The slab was cut from the bulk crystal, with 4 Al–O₃–Al layers, of which the lowest is held. Each outer Al was replaced by three H. Its back is bare and relaxed. Here its cell has 49 Al, 86 O, 23 H, 5 C and 6 F in all, on 1.37 nm², which makes 0.73 of the added species per nm².", "definition": "A binding energy is the energy that takes one electron out of that atom's core shell, with the other electrons relaxed and the nuclei held, as in the main line of an X-ray photoelectron spectrum (XPS). It counts from the clean face's vacuum level, with the substrate's own lines held where they are on the clean face, as spectra are aligned in practice. A measured spectrum counts from the sample's Fermi level, and so lies several eV lower, so it's the distances between the lines here, the substrate's included, that compare with one. A shift is this line less the other, so that a positive one is a higher binding energy. Its initial-state part is the change in the depth of the shell's Kohn–Sham level without a hole, and its final-state part is the rest, which is negative where the hole is better screened. Satellites, multiplets and vibrations are left out.", "method": "Plane-wave PAW DFT in VASP 6.6.1, in r²SCAN, HSE06 and PBEsol, all on that one structure, with a cutoff of 450 eV, real-space projectors, Gaussian smearing of 0.05 eV, the Γ point, and the Coulomb kernel cut off across the vacuum. The PAW files are Al_GW, O, H, C and F. Each energy is the difference of two self-consistent total energies, with and without the hole (ΔSCF). The hole is spherical and has no spin, and the rest of the core is frozen. The runs have no spin. The electron leaves the slab. Our own classical correction turns the thin slab, with a hole in every cell, into a thick solid with one hole. It treats the hole as a charge in a layered dielectric (after Komsa and Pasquarello, Phys. Rev. Lett. 110, 095505, 2013), whose permittivity is the slab's own answer to a field in r²SCAN. With a hole the bands' fillings are held, with few or no empty bands, so VASP's warnings of too few bands and of their order are expected. The energy is minimised until a step gains under 3 meV, or for at most 16 steps (twice, if those still gain over 30), in PBEsol from the ground state's orbitals, and then in each other functional from the last one's. That aims at the state which grows out of the ground state, though where the hole pulls an empty level down, electrons can drift into it. Charges are Bader's, from critic2, and count the hole's own. They're only a rough guide to a shift, since a hole makes its atom's basin swell, and the border between two atoms of one element moves easily. So a species' gain of Bader electrons overstates what the hole draws from the slab, most of all where its atom is bonded to the surface. A bond here is a distance within about 0.4 Å of the sum of two covalent radii.", "scale": "The calculation gives only differences, so each functional is made to match one measured line of each element, which no shift depends on: F 1s at 694.31 eV in HF gas (as given by Beach, 1985); O 1s at 539.9 eV in H2O gas (as given by Ozaki et al., 2016); C 1s at 290.84 eV in CH4 gas (as given by Wang and Chong, 2025); Al 2p3/2 at 72.7 eV from the Fermi level in aluminium (as given by Preobrajenski et al., 2021), with HSE06 made to match r²SCAN on AlCl3 gas instead. ", "known_errors": "Our lab check was on OH, water and small molecules on oxides, half of them on TiO₂. r²SCAN missed 14 measured shifts between two lines of one element in one sample by 0.30 eV on average, or 11% of their mean size (HSE06 by 0.31 eV and PBEsol by 0.29 eV), and by 1.1 at most, and had the right sign in 14 of the 14 of 0.2 eV or more. It missed 4 distances between lines of unlike elements by 0.34 eV on average, or 0.16% (HSE06 by 0.26 eV and PBEsol by 0.53 eV), and by 0.5 at most. That met our own marks. It had no case like this one, with such a species on this sort of substrate, so these values' errors may be larger. The scale of Al is set in a metallic crystal, and carries over to other materials less well. On such scales r²SCAN's binding energies of gases were off from measurements by -0.1 to +0.1 eV for Sn, -1.2 to -0.3 eV for Ti, -1.1 to -0.3 eV for Cr, +0.3 to +0.4 eV for Fe and +0.2 to +0.9 eV for Co (at most 0.3%), and no other element was tested. A distance between such a line and another element's has that error too, and shifts between like compounds should be surer. On the molecules by which we chose the PAW files, r²SCAN's shifts differed on average from those of all-electron PySCF, whose whole core relaxes, by 0.03 eV for F (3%; 8 molecules; 0.01 eV in the final-state part alone), 0.03 eV for O (2%; 8 molecules; 0.05 eV in the final-state part alone), 0.05 eV for C (1%; 10 molecules; 0.03 eV in the final-state part alone) and 0.15 eV for Al (6%; 6 molecules; 0.09 eV in the final-state part alone). In tests on a few insulators and semiconductors, a line moved by 0.03 eV on average and 0.16 at most with the holes twice as far apart, at the same coverage (21 holes, in PBEsol); by 0.03 eV on average and 0.10 at most with a thicker slab (9 holes, in PBEsol); by 0.01 eV on average and 0.08 at most with a finer k-mesh (15 holes, in PBEsol); by 0.03 eV on average and 0.13 at most with a cutoff of 600 eV and exact projectors (9 holes, in r²SCAN). Between our thin slabs of one compound, the distance of the substrate's own lines from each other varies by up to about 0.4 eV (0.7 in SrTiO₃). No shift of a surface species from a free molecule was checked against measurements, and such a one also has the error of the face's vacuum level. The lines are for this coverage, and include the field of the species in the other cells. In three PBEsol tests outside metals, a quarter of the coverage moved a line by 0.14 to 0.37 eV, or 14 to 27% of the species' change to the vacuum level. A line also depends on its structure: bonds 0.02 Å shorter moved one molecule's Hf 4f by 0.22 eV.", "substrate": {"about": "Its own lines are of a hole on one atom near the clean slab's middle, which is only 4 Å under its outermost atoms, moved by their initial-state shifts to the mean of that element's atoms there.", "binding_energy_eV": {"Al 2p3/2": {"r²SCAN": 77.52, "HSE06": 77.42, "PBEsol": 77.28}, "O 1s": {"r²SCAN": 534.24, "HSE06": 534.16, "PBEsol": 534.34}}, "standard_deviation_of_those_atoms'_levels_in_r²SCAN_eV": {"Al": 0.13, "O": 0.04}, "electronic_permittivity_in_the_slab's_middle_in_r²SCAN": 3.1, "change_of_the_vacuum_level_from_the_clean_face's_in_r²SCAN_eV": 1.0}, "lines": [{"line": "F 1s", "atom": "F1", "which_is": "F in C5HF6O2 (which has no bond to the surface), bonded to C", "atoms_like_it_with_itself": 6, "bond_lengths_ang": {"C": [1.34]}, "height_over_the_clean_face's_outermost_heavy_atom_ang": 4.7, "binding_energy_eV": {"r²SCAN": 692.51, "HSE06": 692.56, "PBEsol": 692.47}, "shifts": [{"from": "free Hhfac's F bonded to C (the mean of 6 such atoms, at 694.49 eV in r²SCAN, which lie from 694.41 to 694.63)", "eV": {"r²SCAN": -1.97, "HSE06": -1.98, "PBEsol": -1.98}, "initial-state_part_in_r²SCAN_eV": -1.31, "final-state_part_in_r²SCAN_eV": -0.66}], "in_r²SCAN": {"bader_charge_without_and_with_the_hole_e": [-0.67, 0.07], "species'_gain_of_bader_electrons_with_the_hole": 0.05, "range_of_the_like_atoms'_initial-state_shifts_from_this_one_eV": [-0.09, 0.12], "correction_for_the_hole's_images_already_included_eV": 2.79}}, {"line": "O 1s", "atom": "O2", "which_is": "O in C5HF6O2 (which has no bond to the surface), bonded to C", "atoms_like_it_with_itself": 2, "bond_lengths_ang": {"C": [1.24]}, "hydrogen_bonds": ["accepted from O, 1.85 Å from the H"], "height_over_the_clean_face's_outermost_heavy_atom_ang": 2.4, "binding_energy_eV": {"r²SCAN": 535.84, "HSE06": 535.74, "PBEsol": 535.88}, "shifts": [{"from": "the substrate's own line", "eV": {"r²SCAN": 1.6, "HSE06": 1.59, "PBEsol": 1.54}, "initial-state_part_in_r²SCAN_eV": 1.54, "final-state_part_in_r²SCAN_eV": 0.06}, {"from": "free Hhfac's O bonded to C", "eV": {"r²SCAN": -3.07, "HSE06": -3.17, "PBEsol": -3.07}, "initial-state_part_in_r²SCAN_eV": -2.07, "final-state_part_in_r²SCAN_eV": -1.0}], "in_r²SCAN": {"bader_charge_without_and_with_the_hole_e": [-1.18, -0.71], "species'_gain_of_bader_electrons_with_the_hole": 0.08, "range_of_the_like_atoms'_initial-state_shifts_from_this_one_eV": [0.0, 0.28], "correction_for_the_hole's_images_already_included_eV": 2.62}}, {"line": "C 1s", "atom": "C3", "which_is": "C in C5HF6O2 (which has no bond to the surface), bonded to O and 2 C", "atoms_like_it_with_itself": 2, "bond_lengths_ang": {"O": [1.24], "C": [1.41, 1.55]}, "height_over_the_clean_face's_outermost_heavy_atom_ang": 3.2, "rerun": "So r²SCAN and HSE06 were run again from r²SCAN's own ground state, which stops sooner, with less of that transfer, and those are the values here. Where a transfer is real, the first value may be the better one. PBEsol's correction for the images takes the new dipole too. At first r²SCAN gave 291.35 eV.", "doubt": "Its energy was slow to settle, probably as electrons drifted into a level that the hole pulls down. So every functional's value may include some or all of that transfer, and a measured line may be split, or lie higher. ", "binding_energy_eV": {"r²SCAN": 291.64, "HSE06": 291.86, "PBEsol": 291.52}, "shifts": [{"from": "free Hhfac's C bonded to O and 2 C (the mean of 2 such atoms, at 294.40 eV in r²SCAN, which lie from 294.33 to 294.47)", "eV": {"r²SCAN": -2.75, "HSE06": -2.75, "PBEsol": -2.79}, "initial-state_part_in_r²SCAN_eV": -1.81, "final-state_part_in_r²SCAN_eV": -0.94}], "in_r²SCAN": {"bader_charge_without_and_with_the_hole_e": [0.91, -0.23], "species'_gain_of_bader_electrons_with_the_hole": 0.15, "range_of_the_like_atoms'_initial-state_shifts_from_this_one_eV": [0.0, 0.09], "correction_for_the_hole's_images_already_included_eV": 2.62}}, {"line": "C 1s", "atom": "C4", "which_is": "C in C5HF6O2 (which has no bond to the surface), bonded to 3 F and C", "atoms_like_it_with_itself": 2, "bond_lengths_ang": {"F": [1.34, 1.34, 1.35], "C": [1.55]}, "height_over_the_clean_face's_outermost_heavy_atom_ang": 3.8, "binding_energy_eV": {"r²SCAN": 296.51, "HSE06": 296.78, "PBEsol": 296.3}, "shifts": [{"from": "free Hhfac's C bonded to 3 F and C (the mean of 2 such atoms, at 298.93 eV in r²SCAN, which lie from 298.76 to 299.11)", "eV": {"r²SCAN": -2.43, "HSE06": -2.42, "PBEsol": -2.42}, "initial-state_part_in_r²SCAN_eV": -1.58, "final-state_part_in_r²SCAN_eV": -0.85}], "in_r²SCAN": {"bader_charge_without_and_with_the_hole_e": [1.83, 0.9], "species'_gain_of_bader_electrons_with_the_hole": 0.06, "range_of_the_like_atoms'_initial-state_shifts_from_this_one_eV": [0.0, 0.16], "correction_for_the_hole's_images_already_included_eV": 2.72}}, {"line": "C 1s", "atom": "C5", "which_is": "C in C5HF6O2 (which has no bond to the surface), bonded to H and 2 C", "atoms_like_it_with_itself": 1, "bond_lengths_ang": {"H": [1.08], "C": [1.39, 1.41]}, "height_over_the_clean_face's_outermost_heavy_atom_ang": 3.7, "binding_energy_eV": {"r²SCAN": 288.96, "HSE06": 288.94, "PBEsol": 288.99}, "shifts": [{"from": "free Hhfac's C bonded to H and 2 C", "eV": {"r²SCAN": -2.83, "HSE06": -2.9, "PBEsol": -2.81}, "initial-state_part_in_r²SCAN_eV": -1.87, "final-state_part_in_r²SCAN_eV": -0.96}], "in_r²SCAN": {"bader_charge_without_and_with_the_hole_e": [0.02, -1.24], "species'_gain_of_bader_electrons_with_the_hole": 0.09, "correction_for_the_hole's_images_already_included_eV": 2.67}}, {"line": "O 1s", "atom": "O6", "which_is": "surface O bonded to 2 H and 2 Al", "atoms_like_it_with_itself": 1, "bond_lengths_ang": {"H": [1.0, 1.02], "Al": [1.91, 2.13]}, "hydrogen_bonds": ["donated to O, 1.84 Å from the H", "donated to O, 2.10 Å from the H", "donated to O, 1.56 Å from the H"], "height_over_the_clean_face's_outermost_heavy_atom_ang": 0.0, "binding_energy_eV": {"r²SCAN": 537.67, "HSE06": 537.62, "PBEsol": 537.55}, "shifts": [{"from": "the substrate's own line", "eV": {"r²SCAN": 3.43, "HSE06": 3.46, "PBEsol": 3.21}, "initial-state_part_in_r²SCAN_eV": 2.63, "final-state_part_in_r²SCAN_eV": 0.8}], "in_r²SCAN": {"bader_charge_without_and_with_the_hole_e": [-1.48, -0.98], "correction_for_the_hole's_images_already_included_eV": 2.31}}], "agreement_of_the_functionals": {"shifts_whose_sign_they_agree_on": 7, "shifts_whose_sign_they_disagree_on": 0, "their_mean_span": "0.08 eV, or 3% of the shifts' mean size"}, "clean_face's_top_atoms'_binding_energies_in_r²SCAN_eV": ["O bonded to H and 2 Al, 0.0 Å deep: 535.89", "O bonded to 4 Al, 2.2 Å deep: 534.48"], "structure": {"about": "In Å, with z along the outward normal. The atoms with lines are numbered, and the rest of the species and the slab's nearest atoms follow.", "cell_ang": [[12.576, 0.0, 0.0], [-6.288, 10.891, 0.0], [0.0, 0.0, 22.0]], "atoms": ["F1 0.00 0.00 0.00", "O2 0.06 2.58 -2.38", "C3 -0.44 1.83 -1.53", "C4 0.53 0.78 -0.95", "C5 -1.77 1.81 -1.07", "O6 -1.41 3.43 -4.71", "C -2.75 2.65 -1.58", "O -2.67 3.50 -2.51", "C -4.16 2.58 -0.97", "F -4.31 1.62 -0.05", "F -5.07 2.34 -1.95", "F -4.49 3.75 -0.40", "F 0.94 -0.04 -1.95", "F 1.62 1.37 -0.44", "H -2.04 1.12 -0.29", "H -0.57 3.98 -4.73", "H -1.72 3.38 -3.75", "H 0.53 1.65 -3.91", "Al -1.12 1.82 -5.70", "H -3.94 3.22 -3.91", "Al -2.98 3.97 -6.05", "H -3.05 5.20 -3.87", "H 1.48 3.61 -3.89", "H -6.40 2.06 -3.90", "O -3.17 5.40 -4.80", "O -0.03 2.83 -6.90", "O -2.51 2.36 -6.88", "H 2.50 -1.01 -3.90", "O -4.07 2.99 -4.83", "O 1.26 3.87 -4.79", "O 0.40 1.40 -4.84", "O -1.76 5.08 -6.90", "O -2.26 0.78 -4.74", "O -0.50 6.08 -4.80", "H 0.09 -0.65 -4.72", "H -1.86 0.47 -3.92", "H -4.40 0.92 -4.71", "H -0.35 6.31 -3.89", "O 2.20 -0.80 -4.78"]}, "run_times": ["the ground state of a slab in VASP, in PBEsol and then r²SCAN and then HSE06, with its answer to a field (169 atoms): 3,028 s on 16 vCPUs (AMD EPYC).", "a core hole of a slab in VASP, in PBEsol and then r²SCAN and then HSE06, 6 runs (169 atoms): 866 to 2,281 s each on 16 vCPUs (AMD EPYC, Intel Xeon).", "a core hole of a slab in VASP, in r²SCAN and then HSE06 (169 atoms): 1,693 s on 16 vCPUs (Intel Xeon)."]}